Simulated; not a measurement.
{"formula": "ZnIn2Ga", "space_group": "R3m", "property": "plasma frequency and Fermi velocity", "method": {"name": "r²SCAN", "program": "The DFT code and BoltzTraP2 26.3.1", "known_error": "In our tests on 28 metals, its plasma frequencies missed the measured ones by 13% in the median and were mostly too high, most of all in the magnets Fe and FeSn, at 1.7 and 2.6 times the measured."}, "notes": ["BoltzTraP2 interpolated the bands from 264 irreducible k-points. The sums over the Fermi surface are at 300 K, without spin–orbit coupling. The plasma frequency is Drude's, unscreened. All electrons are taken to have one mean free path λ, which isn't calculated. Correlations that make electrons heavier are left out."], "structure": {"cell": {"a": 4.284, "c": 17.06}, "sites": [["Zn", "3a", 0, 0, 0], ["In", "3a", 0, 0, 0.2003], ["In", "3a", 0, 0, 0.4194], ["Ga", "3a", 0, 0, 0.627]], "relaxed_in": "r²SCAN", "starting_structure": "a calculated one from the Alexandria database"}, "values": {"plasma_frequency_eV": 8.6, "rms_fermi_velocity_1e5_m_per_s": 13.2, "resistivity_times_mean_free_path_1e-16_ohm_m2": 9.23, "lowest_plasma_frequency_eV": 8.1, "highest_plasma_frequency_eV": 9.52, "resistivity_times_mean_free_path_along_best_axis_1e-16_ohm_m2": 7.89, "resistivity_times_mean_free_path_along_worst_axis_1e-16_ohm_m2": 10.1}, "ground_state": {"method": "r²SCAN", "program": "dft", "energy_above_hull_meV_per_atom": 77, "magnetic_order": "none"}, "notes_on_the_results": {"notes": ["The plasma frequency is 8.10 eV in the ab plane and 9.52 along c, with a root mean square of 8.60. On their own k-mesh, these sums have 0.37 states per eV and atom at the Fermi level.", "The resistivity times λ is 10.1 × 10⁻¹⁶ Ω m² in the ab plane and 7.89 along c, with a harmonic mean of 9.23.", "The remaining notes are on the crystal's structure and ground state.", "The crystal's relaxation began in space group Cm with 4 atoms in the primitive cell, and ended within 0.03 Å of the higher symmetry of space group R3m."]}, "run_times": {"this_property": ["r²SCAN single point with band energies, 3 runs (4 atoms, 675 k-points): from 12 s (bands at 98 k-points) to 21 s (bands at 320 k-points) on 4 vCPUs (AMD EPYC), summing to 50 s.", "BoltzTraP2, band interpolation and Boltzmann transport, 2 runs (4 atoms, 5 bands): 8 s (98 irreducible k-points) and 9 s (264 irreducible k-points) on 4 vCPUs (AMD EPYC).", "Together these used 4.5 vCPU-minutes."]}}